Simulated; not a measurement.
{"formula": "Ge2ON2", "space_group": "Cc", "property": "relaxed structure and formation energy", "method": {"name": "r²SCAN", "program": "dft", "known_error": "On compounds other than oxides and halides in our tests, it missed measured formation enthalpies by 0.06 eV per atom and volumes by 1.6% on average. Its competing phases and elements may have used any of our builds. Put on one zero, their energies agreed within 0.13 meV per atom in nine of ten, but about one magnetic run in fifty ended in another state."}, "notes": ["A learned potential took the relaxation's first steps, and DFT finished it. No distortion of lower symmetry was looked for, except any that an order of spins or orbitals brings, so the crystal may be unstable against one.", "The hull is built from a list of measured and predicted phases of these elements, in the same method. Most of those were relaxed by a learned potential and then loosely by DFT, which in a few left the potential's cell as it was.", "A label such as Ge1 counts that element's sites, in the structure's order.", "The formation energy is relative to diamond Ge, O₂ molecules and N₂ molecules.", "The gap in r²SCAN is typically 20 to 30% too narrow, by our tests."], "values": {"formation_energy_eV_per_atom": -0.587, "energy_above_hull_meV_per_atom": 73, "cohesive_energy_eV_per_atom": 4.62, "band_gap_eV": 3.02, "gap_is_direct": false, "least_direct_gap_eV": 3.21, "density_g_per_cm3": 4.8, "volume_Å3_per_atom": 13.09, "magnetic_order": "none", "dimensions_of_bonding": 3, "is_polar": true, "nearest_neighbours_Å": {"Ge–O": 1.76, "Ge–N": 1.83}, "neighbours": {"Ge1": "1 O at 1.78 Å and 3 N (2 at 1.83 and 1 at 1.84 Å) [GeON₃ tetrahedron, angles 103 to 116°]", "Ge2": "1 O at 1.76 Å and 3 N at 1.85 Å [GeON₃ tetrahedron, angles 105 to 117°]", "O": "2 Ge at 1.76 and 1.78 Å (124° apart)", "N1": "3 Ge (2 at 1.83 and 1 at 1.85 Å)", "N2": "3 Ge (1 at 1.84 and 2 at 1.85 Å)"}, "shortest_distances_of_other_pairs_Å": {"Ge–Ge": 3.07}, "lowest_mixture_of_other_formulas": [{"formula": "Ge3N4", "space_group": "P6_3/m", "share_of_atoms": 0.7, "formation_energy_eV_per_atom": -0.164, "structure_is_from": "the Materials Project"}, {"formula": "GeO2", "space_group": "P4_2/mnm", "share_of_atoms": 0.3, "formation_energy_eV_per_atom": -1.818, "structure_is_from": "the Materials Project"}], "energy_above_that_mixture_meV_per_atom": 73}, "measured": ["Measured on Ge2N2O (Cmc21): volume 13.68 Å³/atom (diffraction)."], "structure": {"cell": {"a": 5.35, "b": 9.717, "c": 5.313, "beta": 108.59}, "sites": [["Ge", "4a", 0, 0.0834, 0], ["Ge", "4a", 0.009, 0.2428, 0.5045], ["O", "4a", 0.1577, 0.3762, 0.379], ["N", "4a", 0.0721, 0.0784, 0.3601], ["N", "4a", 0.1512, 0.2243, 0.8689]], "relaxed_in": "r²SCAN", "before_relaxation": {"source": "a calculated one from the Alexandria database", "space_group": "Cc", "cell": {"a": 5.415, "b": 9.84, "c": 5.367, "beta": 108.63}, "sites": [["Ge", "4a", 0, 0.0835, 0], ["Ge", "4a", 0.0101, 0.2422, 0.5047], ["O", "4a", 0.1581, 0.3748, 0.3768], ["N", "4a", 0.0709, 0.0779, 0.3599], ["N", "4a", 0.1528, 0.2236, 0.8693]]}}, "notes_on_the_results": {"notes": ["Through its 1 O and 3 N, each Ge shares corners with 7 Ge (Ge–N/O–Ge 113 to 124°).", "Another structure of this formula, a measured one (COD 1001224) in space group Cmc2_1, lies 69 meV per atom below the crystal. That structure has a formation energy of −0.655 eV per atom and 13.8 Å³ per atom, and is listed with 10 atoms in its primitive cell. On its own mesh of k-points, that structure's gap is 3.4 eV in r²SCAN.", "No moments survive from a start with parallel spins.", "The band gap is indirect, from the zone-boundary point k = (0.5, 0.5, 0) to Γ. The least direct gap lies at Γ. Here k is in the reciprocal axes of the conventional cell."]}, "run_times": {"relaxation_and_ground_state": ["The learned potential PET-MAD, first guess at the structure, which DFT may not use (10 atoms): 13 s on 4 vCPUs (Intel Xeon).", "r²SCAN single point, 2 runs (10 atoms): 14 s (80 k-points, spin-polarised) and 17 s (288 k-points) on 4 vCPUs (Intel Xeon).", "r²SCAN relaxation (10 atoms, 80 k-points, 4 steps): 14 s on 4 vCPUs (Intel Xeon).", "r²SCAN single point with band energies, 3 runs (10 atoms, 80 k-points): from 9 s (bands at 15 k-points) to 28 s (bands at 146 k-points) on 4 vCPUs (Intel Xeon), summing to 58 s.", "Together these used 7.7 vCPU-minutes."]}}